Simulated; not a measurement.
{"formula": "C11H15N3O6", "space_group": "P-1", "property": "spin–orbit splittings at the band edges", "method": {"name": "r²SCAN with spin–orbit coupling", "program": "dft", "known_error": "In our tests on 11 semiconductors with no atom heavier than tellurium, r²SCAN's split-off energies were typically 5% under the measured ones (in Carrier and Wei, arXiv:cond-mat/0403409), while its gaps are usually too narrow, and its spin splittings have had only one test against measurement (Sakano et al., arXiv:1205.3005)."}, "notes": ["The bands, and so the gap, were made self-consistent with spin–orbit coupling, with no atom moved.", "The crystal has an inversion, which with time reversal keeps every level twofold, so no band's spins are split.", "Coordinates of k are in the reciprocal axes of the conventional cell."], "caution": "The crystal's structure or ground state is in some doubt; see the notes after the results.", "structure": {"cell": {"a": 6.86, "b": 8.056, "c": 11.199, "alpha": 90.05, "beta": 85.92, "gamma": 80.09}, "sites": [["C", "2i", 0.0704, 0.29, 0.4232], ["C", "2i", 0.0789, 0.8077, 0.3911], ["C", "2i", 0.0772, 0.7792, 0.5134], ["C", "2i", 0.0709, 0.2402, 0.6705], ["C", "2i", 0.1782, 0.5974, 0.069], ["C", "2i", 0.2221, 0.3322, 0.4853], ["C", "2i", 0.2213, 0.3102, 0.6092], ["C", "2i", 0.3314, 0.6806, 0.0871], ["C", "2i", 0.3556, 0.3939, 0.8064], ["C", "2i", 0.3837, 0.3658, 0.6712], ["C", "2i", 0.3893, 0.4273, 0.1634], ["H", "2i", 0.0646, 0.31, 0.328], ["H", "2i", 0.0452, 0.641, 0.0241], ["H", "2i", 0.0707, 0.2197, 0.7658], ["H", "2i", 0.1082, 0.9539, 0.8773], ["H", "2i", 0.1432, 0.2396, 0.1233], ["H", "2i", 0.1977, 0.8609, 0.3456], ["H", "2i", 0.1921, 0.0444, 0.9808], ["H", "2i", 0.2384, 0.0708, 0.1804], ["H", "2i", 0.2339, 0.4999, 0.8251], ["H", "2i", 0.3389, 0.388, 0.4397], ["H", "2i", 0.3134, 0.2839, 0.8511], ["H", "2i", 0.3592, 0.8035, 0.0612], ["H", "2i", 0.4296, 0.9973, 0.7968], ["H", "2i", 0.4661, 0.319, 0.2078], ["H", "2i", 0.4807, 0.0268, 0.3344], ["O", "2i", 0.1332, 0.118, 0.1287], ["O", "2i", 0.2204, 0.0062, 0.897], ["O", "2i", 0.2631, 0.7577, 0.6776], ["O", "2i", 0.3434, 0.9158, 0.5327], ["O", "2i", 0.4521, 0.9918, 0.2556], ["O", "2i", 0.4689, 0.6037, 0.3848], ["N", "2i", 0.2156, 0.4387, 0.1172], ["N", "2i", 0.2391, 0.8203, 0.5786], ["N", "2i", 0.4657, 0.5701, 0.1464]], "relaxed_in": "r²SCAN+rVV10", "starting_structure": "a measured one from the Crystallography Open Database"}, "values": {"r²SCAN_gap_without_the_coupling_eV": 1.79, "r²SCAN_gap_with_the_coupling_eV": 1.78, "valence_top_at": "Γ", "conduction_bottom_at": "near k = (−0.06, 0.33, 0.33)", "valence_spin_splitting_meV": 0, "valence_spin_splitting_coefficient_α_eV_Å": 0, "conduction_spin_splitting_meV": 0, "conduction_spin_splitting_coefficient_α_eV_Å": 0}, "ground_state": {"method": "r²SCAN+rVV10", "program": "dft", "energy_above_hull_meV_per_atom": 281, "magnetic_order": "none"}, "notes_on_the_results": {"notes": ["Without the coupling, neither edge is a threefold level that lies clear of the other bands, so no split-off energy is given.", "The remaining notes are on the crystal's structure and ground state.", "Its volume ends 10% smaller than in the measured structure from which it began. The calculation leaves out thermal and zero-point expansion.", "In our tests on crystals of molecules, so narrow a gap in r²SCAN+rVV10 was typically 25 to 40% narrower than HSE06's, which may itself be too narrow."]}, "run_times": {"this_property": ["r²SCAN single point, 2 runs (70 atoms): 15 s (18 k-points) and 25 s (72 k-points) on 16 vCPUs (Intel Xeon).", "r²SCAN single point with band energies, 2 runs (70 atoms, 18 k-points): 31 s (bands at 52 k-points) and 41 s (bands at 95 k-points) on 16 vCPUs (Intel Xeon).", "r²SCAN+SOC single point with band energies (70 atoms, 18 k-points, with a search for the band edges over many further k-points): 29 s on 16 vCPUs (AMD EPYC).", "Together these used 38 vCPU-minutes."]}}